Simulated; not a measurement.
{"film": "amorphous SrTiO₃", "guest": "Na", "charge": "+1", "method": "Plane-wave PAW DFT in our DFT code, at Γ, in fixed periodic cells with one added atom of the guest. Many starts were proposed by a learned potential, and r²SCAN found every structure here, with a cutoff of 330 eV, coarse grids and a held total spin. Energies are single points at those structures, with a free spin and the program's search for lower electronic states, in r²SCAN, r²SCAN+rVV10 and PBEsol at 570 eV, and in HSE06 and DD-PBE0 at 510 eV. (The cutoffs are smooth, and the program's warnings quote their upper ends, 10% higher.) Another method may prefer another site, spin or path than r²SCAN's. DD-PBE0 is PBE0 with 1/ε∞ of exact exchange, here 0.26. A full shell with a wide gap was tested for a magnetic state only in r²SCAN. There is no spin–orbit coupling, and no thermal or zero-point term. A cell's highest filled and lowest empty Kohn–Sham levels are given where they lie at the guest, shifted for its images, which can put them outside the gap.", "cells": "The film is modelled by 6 periodic cells, with no surface, which were chosen from 8 for a low energy and a wide gap. First the learned potential PET-MAD-S 1.6 quenched them from the melt at a median rate of about 60 K/ps, with springs to keep hot anions from pairing. r²SCAN, in an earlier build of our DFT code, then aged each by keeping whichever of over 100 local disturbances lowered it, and r²SCAN+rVV10 relaxed it to zero stress. This record uses 2 of them.", "check_against_measurements": "This film and charge haven't been checked. In the method's main check, which it missed, singly charged ions' barriers in SiO₂ and As₂Se₃ were about a quarter too low. Six looser comparisons were from 56% too low to 31% too high, and four disputed or doubtful measurements were missed by factors of 2 to 9.", "known_errors": "Cells' barriers scatter by a median 21% of their mean. A missed chain leaves a barrier too high, and a missed site too low. Searched twice as hard from another seed, 11 barriers under 2.8 eV moved by a mean of 7% (37% at worst). Higher ones are usually too high: 11 moved by a mean of 12% (39% at worst), mostly downwards. The RPA, at r²SCAN's structures, differed from 113 full shells' barriers by a mean of 4%, and VASP's r²SCAN from 14 barriers by 1%. In cells four times as large, 9 barriers at charge +1 moved by a mean of 1.4%, and 3 other saddles weren't found again. Real films have rarer and deeper traps, and other defects, than a few small cells do.", "film_alone": {"atoms_in_a_cell": {"O": 63, "Sr": 21, "Ti": 21}, "density_g_per_cm3": 4.22, "r²SCAN_permittivity_at_Γ_as_a_median_of_three_cells": {"static": 15.32, "optical": 3.8}, "gap_at_Γ_eV": {"r²SCAN": 3.57, "r²SCAN+rVV10": 3.56, "PBEsol": 3.17, "HSE06": 4.8, "DD-PBE0": 5.67}}, "definitions": "A cell's barrier is the highest top on the lowest chain of hops found that takes the guest from its lowest site to a site at least 10 Å away, and counts from the lowest site. The search, in r²SCAN, pulled the guest from the low sites in many directions, ran elastic bands between some of them, converged the saddles that mattered, and relaxed to both sides of each. The other methods were run only at the first site and r²SCAN's one or two highest tops, so they can miss their own highest. It's that atom's own barrier, with no field and no other defect. The charge is the whole cell's, and the barrier has no correction for its images. The film's strain energy is that of its atoms as they stand, with the guest taken away, over the untouched film. Its lasting change compares the last site with the first, each emptied and relaxed. Two of the film's atoms count as bonded up to 0.33 Å over their covalent radii's sum, unless both are Si, Ge, B or P and they share two or more N, O or C neighbours. A bond is listed as broken or made only if their distance also changes by over 0.5 Å, and a metal's contacts with metals, Si or Ge aren't listed.", "this_charge's_mean_energy_over_the_stablest_at_mid-gap_eV": {"r²SCAN": 0.0, "HSE06": 0.0}, "mean_barrier_eV": {"r²SCAN": 1.65, "r²SCAN+rVV10": 1.66, "PBEsol": 1.39, "HSE06": 1.52, "DD-PBE0": 1.52}, "methods_spread_percent_of_r²SCAN's": 16, "methods_agree_on_the_cells'_order": true, "rates": {"about": "log₁₀ of the rate a second of such a move, from each method's mean barrier, with an assumed prefactor of 10¹³ a second, no field, and the film and the charge unchanged. An error of 0.2 eV is 1.5 powers of ten at 400 °C.", "100 °C": {"r²SCAN": -9.3, "r²SCAN+rVV10": -9.4, "PBEsol": -5.8, "HSE06": -7.5, "DD-PBE0": -7.5, "r²SCAN's_slowest_and_fastest_cells": [-12.9, -5.6]}, "400 °C": {"r²SCAN": 0.6, "r²SCAN+rVV10": 0.6, "PBEsol": 2.6, "HSE06": 1.6, "DD-PBE0": 1.6, "r²SCAN's_slowest_and_fastest_cells": [-1.3, 2.7]}}, "by_cell": {"cell 1": {"search": "247 pulls and 12 bands met 80 sites and 20 converged saddles, in 8,602 force calls, of which the last 3,704 gained little or nothing.", "barrier_eV": {"r²SCAN": 1.91, "r²SCAN+rVV10": 1.93, "PBEsol": 1.6, "HSE06": 1.75, "DD-PBE0": 1.74, "RPA on r²SCAN's orbitals, at Γ only, with a screening cutoff of 400 eV": 1.94}, "r²SCAN": {"lowest_site": {"film's_bonds_changed": {"broken": {"Sr–O": 10, "Ti–O": 2}, "made": {"Sr–O": 9, "Ti–O": 2}}, "neighbours_Å": "O 2.40, O 2.47, O 2.49, O 2.49, O 2.51", "guest's_Bader_charge_e": 0.89, "cell's_moment_μB": 0, "film's_strain_energy_eV": 0.92, "atoms_within_3.6_Å_of_the_guest_xyz": "O 1.41 -1.27 -1.47; O -1.33 2.02 0.49; O -0.29 -2.24 1.05; O 1.71 0.51 1.74; O -1.20 -1.68 -1.43; Ti -2.07 -2.38 0.17; Sr 2.13 -2.45 0.58; O 2.42 1.46 -1.73; O -0.49 2.34 -2.31; Ti 2.91 -0.34 -1.83; Ti 0.17 -2.59 -2.30; Sr 2.22 2.71 0.34"}, "highest_top": {"distance_from_the_lowest_site_Å": 4.8, "film's_bonds_changed_since_then": {"broken": {"Sr–O": 3}, "made": {"Sr–O": 2}}, "neighbours_Å": "O 2.14, O 2.20, O 2.42, O 2.81, Sr 2.81, Sr 2.86", "guest's_Bader_charge_e": 0.86, "cell's_moment_μB": 0, "film's_strain_energy_eV": 1.38, "atoms_within_3.6_Å_of_the_guest_xyz": "O 2.04 -0.18 -0.62; O -2.14 -0.20 0.47; O -0.45 -2.06 -1.19; Ti -2.06 -1.83 -0.16; O 1.35 2.41 -0.49; Sr -0.03 1.56 2.34; Sr 0.79 0.66 -2.67; O 0.70 -1.02 2.71; Ti 2.80 1.29 0.21; O -0.98 2.37 -1.74; O -1.54 -2.56 1.56; O -2.14 2.47 1.16; O 2.35 1.75 1.91; Ti -1.00 -1.54 3.04; O -2.76 -1.15 -1.93; Sr 2.45 -2.12 1.47"}, "hops": [{"top_eV": 1.91, "neighbours_at_the_top_Å": "O 2.14, O 2.20, O 2.42, O 2.81, Sr 2.81, Sr 2.86", "next_site_eV": 1.25, "neighbours_there_Å": "O 2.14, O 2.23, O 2.29, O 2.30, O 2.42, Sr 2.72, Sr 2.90", "guest_moves_Å": 6.1, "film's_largest_move_Å": 1.0, "lesser_sites_passed": 1}, {"top_eV": 1.73, "neighbours_at_the_top_Å": "O 2.13, O 2.27, O 2.41, O 2.84, Sr 2.93", "next_site_eV": 0.23, "neighbours_there_Å": "O 2.31, O 2.36, O 2.41, O 2.56, Sr 3.20", "guest_moves_Å": 4.2, "film's_largest_move_Å": 2.4}, {"top_eV": 1.91, "neighbours_at_the_top_Å": "O 2.07, O 2.36, O 2.48, Sr 2.67", "next_site_eV": 0.79, "neighbours_there_Å": "O 2.26, O 2.35, O 2.47, O 2.51, O 2.55, Sr 3.00, Sr 3.20", "guest_moves_Å": 4.0, "film's_largest_move_Å": 1.0}, {"top_eV": 1.26, "neighbours_at_the_top_Å": "O 2.14, O 2.25, O 2.38, O 2.65, Sr 2.86, Sr 3.01", "next_site_eV": 0.93, "neighbours_there_Å": "O 2.11, O 2.19, O 2.24, O 2.53, O 2.89, Sr 2.96", "guest_moves_Å": 2.0, "film's_largest_move_Å": 1.3}, {"top_eV": 1.14, "neighbours_at_the_top_Å": "O 2.09, O 2.09, O 2.37, Sr 2.98", "next_site_eV": 0.59, "neighbours_there_Å": "O 2.23, O 2.27, O 2.28, O 2.76", "guest_moves_Å": 2.5, "film's_largest_move_Å": 0.7}, {"top_eV": 1.61, "neighbours_at_the_top_Å": "O 2.13, O 2.15, O 2.25, Sr 2.85, Sr 2.85, O 2.89", "next_site_eV": 1.23, "neighbours_there_Å": "O 2.18, O 2.26, O 2.31, O 2.34, O 2.41, O 2.42, Ti 2.62, Sr 2.87, Sr 2.88", "guest_moves_Å": 4.0, "film's_largest_move_Å": 1.3}], "film's_bonds_changed_at_the_end": {"broken": {"Sr–O": 5}, "made": {"Sr–O": 8}}, "lasting_change_in_the_film_eV": 0.21}}, "cell 2": {"search": "258 pulls and 12 bands met 43 sites and 6 converged saddles, in 5,073 force calls, of which the last 3,553 gained little or nothing.", "barrier_eV": {"r²SCAN": 1.38, "r²SCAN+rVV10": 1.39, "PBEsol": 1.19, "HSE06": 1.3, "DD-PBE0": 1.3}, "r²SCAN": {"lowest_site": {"film's_bonds_changed": "none", "neighbours_Å": "O 2.19, O 2.21, O 2.31, O 2.34, O 2.42", "guest's_Bader_charge_e": 0.86, "cell's_moment_μB": 0, "film's_strain_energy_eV": 0.64, "atoms_within_3.6_Å_of_the_guest_xyz": "O 0.49 1.89 -0.99; O 0.07 0.60 2.13; O -0.89 -1.17 -1.78; O 1.40 -1.56 1.04; O -2.31 -0.18 0.68; Ti 1.65 -0.32 2.34; Ti -2.66 -0.68 -1.20; Ti -1.73 -0.16 2.58; Sr 0.61 0.55 -3.05; Sr 0.18 -3.17 -0.56; O 2.06 -1.53 -2.05; O -2.71 0.92 -1.83; Sr -1.85 2.88 -0.61"}, "highest_top": {"distance_from_the_lowest_site_Å": 4.0, "film's_bonds_changed_since_then": {"broken": {"Sr–O": 3}, "made": {"Sr–O": 1}}, "neighbours_Å": "O 2.11, O 2.22, O 2.23, O 2.57, Sr 2.73, Sr 2.92, Sr 3.72", "guest's_Bader_charge_e": 0.86, "cell's_moment_μB": 0, "film's_strain_energy_eV": 1.1, "atoms_within_3.6_Å_of_the_guest_xyz": "O -0.26 1.38 -1.58; O 1.00 -1.86 -0.69; O -0.28 -1.02 1.96; O -1.94 -1.67 -0.31; Sr -2.31 0.31 1.43; Ti -0.50 -2.81 -0.21; Sr 2.32 0.08 -1.78; O -1.61 2.68 0.67; O 2.30 2.17 -0.59; Ti -1.55 2.67 -1.18; Ti 0.38 -0.14 3.36; O 2.14 -0.04 2.75"}, "hops": [{"top_eV": 1.38, "neighbours_at_the_top_Å": "O 2.11, O 2.22, O 2.23, O 2.57, Sr 2.73, Sr 2.92, Sr 3.72", "next_site_eV": 0.07, "neighbours_there_Å": "O 2.12, O 2.20, O 2.25, O 2.34, O 2.55, O 2.77, Sr 3.07", "guest_moves_Å": 10.4, "film's_largest_move_Å": 0.4, "lesser_sites_passed": 3}], "film's_bonds_changed_at_the_end": {"broken": {"Sr–O": 1}}, "lasting_change_in_the_film_eV": 0.0}}}, "run_times": ["further relaxations at one charge, in r²SCAN at the searches' cutoff, in our DFT code, 2 runs (106 atoms): 1,164 to 2,193 s each on 8 vCPUs (AMD EPYC, Intel Xeon).", "a stretch of the search for hops, in r²SCAN at the searches' cutoff, in our DFT code, 4 runs (106 atoms): 1,822 to 7,367 s each on 16 vCPUs (AMD EPYC, Intel Xeon 6975P-C, Intel Xeon Platinum 8488C).", "single points in r²SCAN, with the search for lower states, in our DFT code, 6 runs (105 to 106 atoms): 139 to 436 s each on 8 vCPUs (AMD EPYC, Intel Xeon).", "single points in r²SCAN, then r²SCAN+rVV10, then PBEsol, with the search for lower states, in our DFT code, 5 runs (106 atoms): 124 to 295 s each on 8 vCPUs (AMD EPYC, Intel Xeon).", "single points in HSE06, then DD-PBE0, with the search for lower states, in our DFT code, 5 runs (106 atoms): 16 to 23 s each on one H100.", "relaxations of the film with the guest taken out, in r²SCAN at the searches' cutoff, in our DFT code, 2 runs (105 atoms): 144 to 310 s each on 4 vCPUs (AMD EPYC).", "single point with r²SCAN, then the RPA, in our DFT code, 3 runs (106 atoms): 47 to 55 s each on one H100."]}